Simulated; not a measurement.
{"formula": "Rb2CaHgBr6", "space_group": "P2_1/c", "property": "electric field gradients and quadrupole couplings", "method": {"name": "r²SCAN+rVV10", "program": "dft", "known_error": "These runs use's own PAW data, which differ from the ground state's."}, "notes": ["The gradients are for atoms at rest. Vzz is the tensor's principal value of largest size. A coupling is the size of eQVzz/h, for the isotope's tabulated quadrupole moment Q (Stone, IAEA, INDC(NDS)-0833, 2021). A site's number counts its element's sites in the structure's order.", "Spin–orbit coupling is left out, which can move the gradients at and beside Hg. In our tests it moved some heavy elements' by next to nothing, and Bi's in Bi₂Se₃ by over half.", "We haven't compared a gradient at Hg with measurement, so the known error doesn't cover it.", "The remaining notes are on the crystal's structure and ground state.", "The gap of a halide in r²SCAN+rVV10 is typically 25 to 35% too narrow, by our tests.", "With spin–orbit coupling a gap in r²SCAN+rVV10 is usually too narrow, so it needn't be nearer the real one than the gap without."], "caution": "Some of these results are doubtful; see the notes after them.", "values": {"sites": {"Rb": {"Vzz_1e21_V_per_m2": -1.14, "asymmetry": 0.97, "isotope": "87Rb", "quadrupole_coupling_size_MHz": 3.67, "highest_NQR_line_MHz": 2.11}, "Ca": {"Vzz_1e21_V_per_m2": 0.4, "asymmetry": 0.76, "isotope": "43Ca", "quadrupole_coupling_size_MHz": 0.398, "highest_NQR_line_MHz": 0.08}, "Hg": {"Vzz_1e21_V_per_m2": 2.64, "asymmetry": 0.55, "Vzz_axis": "at 85° to its shortest bond (to Br)", "isotope": "201Hg", "quadrupole_coupling_size_MHz": 24.7, "highest_NQR_line_MHz": 13.0}, "Br1": {"Vzz_1e21_V_per_m2": 21.6, "asymmetry": 0.16, "isotope": "79Br", "quadrupole_coupling_size_MHz": 161, "highest_NQR_line_MHz": 81.0}, "Br2": {"Vzz_1e21_V_per_m2": 20.8, "asymmetry": 0.01, "isotope": "79Br", "quadrupole_coupling_size_MHz": 156, "highest_NQR_line_MHz": 77.8}, "Br3": {"Vzz_1e21_V_per_m2": 19.7, "asymmetry": 0.04, "isotope": "79Br", "quadrupole_coupling_size_MHz": 147, "highest_NQR_line_MHz": 73.4}}}, "structure": {"cell": {"a": 7.561, "b": 7.967, "c": 13.329, "beta": 124.18}, "sites": [["Rb", "4e", 0.2779, 0.0764, 0.7513], ["Ca", "2a", 0, 0, 0], ["Hg", "2d", 0.5, 0, 0.5], ["Br", "4e", 0.1709, 0.0064, 0.2534], ["Br", "4e", 0.2345, 0.6932, 0.0402], ["Br", "4e", 0.3508, 0.1982, 0.0404]], "relaxed_in": "r²SCAN+rVV10", "starting_structure": "a calculated one from the Alexandria database"}, "ground_state": {"method": "r²SCAN+rVV10", "program": "dft", "energy_above_hull_meV_per_atom": 31, "magnetic_order": "none"}, "notes_on_the_results": {"notes": ["Where the asymmetry is near 1, Vzz's sign and axis say little."]}, "run_times": {"this_property": ["r²SCAN+rVV10 single point with electric field gradients (20 atoms, 75 k-points): 76 s on 4 vCPUs (Intel Xeon)."]}}